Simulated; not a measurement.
{"formula": "KCu2CrCl8", "space_group": "P-1", "property": "magnetic ground state among collinear orders", "method": {"name": "r²SCAN+U+rVV10 (U = 1 eV on Cr)", "program": "dft", "known_error": "On oxides and halides with a U in our tests, it told rightly whether a magnet has a net moment or is an antiferromagnet in 158 of 184, missed measured ordered moments by 0.3 μB on average, and gave an order to 10 of 11 that really have none. Its competing phases and elements may have used any of our builds. Put on one zero, their energies agreed within 0.13 meV per atom in nine of ten, but about one magnetic run in fifty ended in another state."}, "notes": ["The moments are spins alone, and a site's is that within a sphere whose radius is about 0.4 of its atom's shortest bond.", "A label such as Cl2 counts that element's sites, in the structure's order.", "r²SCAN binds monovalent Cu in halides too weakly against divalent Cu and the metal, by 0.3 to 0.5 eV for each Cu atom in our tests against measurement. So it makes the real CuCl, CuBr and CuI unstable, and halides with less Cu too stable."], "caution": "Some of these results are doubtful; see the notes after them.", "structure": {"cell": {"a": 5.873, "b": 6.389, "c": 8.233, "alpha": 71.1, "beta": 80.47, "gamma": 85.5}, "sites": [["K", "1a", 0, 0, 0], ["Cu", "2i", 0.4319, 0.4934, 0.2082], ["Cr", "1g", 0, 0.5, 0.5], ["Cl", "2i", 0.1404, 0.4946, 0.7552], ["Cl", "2i", 0.2761, 0.2298, 0.4564], ["Cl", "2i", 0.2727, 0.7594, 0.3271], ["Cl", "2i", 0.4944, 0.7583, 0.939]], "relaxed_in": "r²SCAN+U+rVV10 (U = 1 eV on Cr)", "starting_structure": "a calculated one from the Alexandria database"}, "values": {"magnetic_order": "antiferromagnetic", "kind_of_order_is_decided_in_this_method": false, "net_moment_μB_per_formula_unit": 0.0, "site_moments_μB": {"Cu": [0.58, -0.58], "Cr": [2.74, -2.74], "Cl2": [0.1, -0.1], "Cl3": [0.1, -0.1], "Cl4": [0.16, -0.16]}, "list_of_orders": [{"order": "the ground state's order (spins opposed in all of the Cr–Cu pairs at 3.20 Å, none of the Cu–Cu pairs at 3.36 Å, all of the Cr–Cu pairs at 4.43 Å and all of the Cu–Cu pairs at 6.31 Å)", "energy_meV_per_magnetic_atom": -4.1}, {"order": "spins opposed in all of the Cr–Cu pairs at 3.20 Å, none of the Cu–Cu pairs at 3.36 Å, none of the Cr–Cu pairs at 4.43 Å and all of the Cu–Cu pairs at 6.31 Å", "energy_meV_per_magnetic_atom": -4.0}, {"order": "spins opposed in all of the Cr–Cu pairs at 3.20 Å, all of the Cu–Cu pairs at 3.36 Å, none of the Cr–Cu pairs at 4.43 Å and all of the Cu–Cu pairs at 6.31 Å", "energy_meV_per_magnetic_atom": -2.3}, {"order": "Cr opposed to Cu (spins opposed in all of the Cr–Cu pairs at 3.20 Å, none of the Cu–Cu pairs at 3.36 Å, all of the Cr–Cu pairs at 4.43 Å and none of the Cu–Cu pairs at 6.31 Å)", "energy_meV_per_magnetic_atom": -2.1}, {"order": "parallel spins", "energy_meV_per_magnetic_atom": 0}]}, "ground_state": {"method": "r²SCAN+U+rVV10", "program": "dft", "energy_above_hull_meV_per_atom": 36}, "notes_on_the_results": {"notes": ["By their coarse meshes of k-points, the list's energies can be several meV off.", "The magnetic order is undecided, since the lowest states are too close to rank with confidence. One of them has a net moment of 1.0 μB per formula unit, and the values are for another. Spins are opposed in all of the Cr–Cu pairs at 3.20 Å and in none of the Cu–Cu pairs at 3.36 Å.", "This is the lowest state found from 17 collinear starts. The list's distances and energies, per Cu or Cr atom, are from rougher runs with fewer k-points, on the structure relaxed from parallel spins. With the full k-points, and relaxed only where that promised a gain, this state lies 4.1 meV per Cu or Cr atom below parallel spins. Relaxing this order promised next to no gain, so its structure is the one to which the parallel start relaxed. The list leaves out further states, from −2.1 up.", "The crystal has moments on Cu, which has no U, and in our tests on such compounds the gap in r²SCAN+U+rVV10 was typically a third of HSE06's."]}}